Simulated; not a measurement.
{"material": "amorphous Si₇₈Mg₂₂ oxide", "family": "silicate, aluminate and oxynitride glasses", "design": {"Al": 0, "Mg": 22, "Sr": 0, "La": 0, "Y": 0, "Sc": 0, "Ta": 0, "Ti": 0, "nitrogen": 0}, "nominal_atomic_percent": {"Si": 28.06, "Mg": 7.91, "O": 64.03}, "method": "A learned potential (a NEP fitted to r²SCAN) cooled 16 melts of about 399 atoms from 4068 K at 7 K/ps in LAMMPS. Anions were kept from pairing in the melts, and any percentage of N in the name is of the anions. The densities and neighbours are the potential's, at 300 K, over the 16 that stayed amorphous. The mean coordination counts the anions around a cation, which lie within 2.7 Å of Mg and 2.1 Å of Si. The neighbours are counted in the same way. The rest are means over small cells, which the potential quenched faster. r²SCAN in the DFT code relaxed the atoms without spin, in a cell whose volume the potential had set, and HSE06 was run on the result. A gap lies between a cell's highest filled and lowest empty levels at Γ, so tail and defect states count. The formation energy is from the elements' crystals and O₂ and N₂ molecules, with no correction. The quench is many orders of magnitude faster than any real melt's, and the glass has no hydrogen or pores, so a deposited film may be denser or lighter. This composition may crystallise or unmix when it is really melted.", "check_against_measurements": {"summary": "This method's density was compared with 56 measurements on bulk silicate, aluminate and oxynitride glasses, of which 23 were new after the potential's last refit. It was 4% low on average and 11% low at worst, in the only glass with Ta, and a change between two glasses was off by 3.7% (root mean square). Only one glass had Ti, and every one with nitrogen also had Mg, Sr, Sc, Y or La. The number density is the same quantity over the known mean mass, so it has the same errors. No deposited film was compared, and nor was any gap, formation energy or coordination number.", "properties": {"density": {"bar": "met", "least_change_taken_as_resolved": "8%"}, "number density": {"bar": "met", "least_change_taken_as_resolved": "8%"}}}, "density_g_per_cm3": {"mean": 2.306, "standard_error": 0.007}, "atoms_per_nm3": {"mean": 69.264, "standard_error": 0.196}, "mean_coordination": {"mean": 4.106, "standard_error": 0.007}, "formation_energy_ev_per_atom": {"mean": -2.897, "standard_error": 0.004}, "r2scan_gap_ev": {"mean": 4.47, "standard_error": 0.107}, "hse06_gap_ev": {"mean": 5.566, "standard_error": 0.106}, "each_glass_density_g_per_cm3": [2.326, 2.278, 2.258, 2.313, 2.276, 2.279, 2.338, 2.295, 2.291, 2.345, 2.341, 2.307, 2.299, 2.31, 2.301, 2.334], "neighbours": {"Mg": {"O": {"number": 4.474, "distance_angstrom": 2.07}}, "Si": {"O": {"number": 4.002, "distance_angstrom": 1.626}}}, "small_cells": {"asked": 6, "relaxed": 6, "with_hse06": 6, "whose_relaxation_ended_early": 0, "with_crystalline_order": 0}, "run_times": ["a learned potential's quench at 7 K/ps in LAMMPS, 4 melts to a run, 4 runs (398 to 400 atoms): 3,291 to 4,667 s each on 4 vCPUs (AMD EPYC, Intel Xeon).", "a learned potential's quench of 6 small cells in LAMMPS (78 atoms): 223 s on 4 vCPUs (AMD EPYC).", "r²SCAN relaxation, 6 runs (78 to 81 atoms): 28 to 48 s each on 16 vCPUs (Intel Xeon).", "r²SCAN single point, 6 runs (78 to 81 atoms): 6 to 16 s each on 16 vCPUs (AMD EPYC, Intel Xeon).", "HSE06 single point, 6 runs (78 to 81 atoms): 14 to 29 s each on 16 vCPUs (AMD EPYC, Intel Xeon)."]}